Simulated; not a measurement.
{"formula": "Cs2SrV3F12", "space_group": "C2/m", "property": "Bader charges", "method": {"name": "r²SCAN+U (U = 1 eV on V), with Bader's analysis of the density", "program": "our DFT code", "known_error": "In our tests on over 100 crystals, our DFT code's and VASP's mean charges of an element differed by 0.01 e in the median, and by about 0.3 e at most, in perchlorates, where our DFT code's match a calculation with all the electrons."}, "notes": ["Sites are numbered by element in the order of the structure's list, and are given only where an element's atoms differ by 0.05 e or more.", "A Bader charge is not an oxidation state: in a salt it's usually smaller, and in an alloy it also counts how the atoms share the space.", "Our own script averages the atoms' charges, and gives any maximum of the density on a bond between two like atoms of a non-metal or metalloid to those atoms.", "The remaining notes are on the crystal's structure and ground state.", "In our tests on five chlorides and bromides, the gap in r²SCAN with a U was up to 1.5 eV too narrow. We have tested no fluoride, whose gap may be several eV too narrow.", "r²SCAN+U can choose the wrong magnetic order, or give one to a crystal that really has none.", "With a U, an order of the d orbitals can distort a crystal far more than it really does."], "caution": "The crystal's structure or ground state is in some doubt; see the notes after the results.", "structure": {"cell": {"a": 12.788, "b": 7.5, "c": 7.748, "beta": 126.12}, "sites": [["Cs", "4i", 0.3944, 0, 0.6382], ["Sr", "2a", 0, 0, 0], ["V", "2c", 0, 0, 0.5], ["V", "4e", 0.25, 0.25, 0], ["F", "4i", 0.1002, 0, 0.3725], ["F", "4i", 0.2426, 0, 0.0841], ["F", "8j", 0.1171, 0.2012, 0.7009], ["F", "8j", 0.1165, 0.288, 0.0375]], "relaxed_in": "r²SCAN+U (U = 1 eV on V)", "starting_structure": "a calculated one from the Alexandria database"}, "values": {"mean_charges_e": {"Cs": 0.94, "Sr": 1.73, "V": 1.96, "F": -0.79}, "charges_of_unlike_sites_e": {"V1": 1.77, "V2": 2.06, "F1": -0.83, "F2": -0.79, "F3": -0.78, "F4": -0.78}, "mean_basin_volumes_Å3": {"Cs": 37.0, "Sr": 16.8, "V": 8.5, "F": 15.2}}, "ground_state": {"method": "r²SCAN+U", "program": "our DFT code", "energy_above_hull_meV_per_atom": 11, "magnetic_order": "ferromagnetic", "kind_of_order_is_decided_in_this_method": false}, "notes_on_the_results": {"notes": ["The remaining notes are on the crystal's structure and ground state.", "The crystal's relaxation moved far from the starting structure.", "The crystal's relaxation began in space group R-3m with 18 atoms in the primitive cell, and didn't keep that symmetry.", "The magnetic order is undecided, since the lowest states are too close to rank with confidence."]}, "run_times": {"this_property": ["Our DFT code, r²SCAN+U single point with Bader charges (18 atoms, 128 k-points, spin-polarised): 44 s on 16 vCPUs (Intel Xeon)."]}}